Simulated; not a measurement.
{"series": "A surface atom desorbs with its end groups (the earlier steps: 1 × Cl₂ on one cation; what leaves with it: Cl)", "what_changes": "the surface and its site", "about": "These values are gathered from the members' own records, and the series may have further members that aren't given here. A pair of members is compared in the methods that have both. The methods disagree on it if two put it in opposite orders, each by more than any stated margin, and it's otherwise too close to tell if one is within that margin. Signs are counted likewise. A percentage is null where the mean size is within the margin. Agreement between methods doesn't show that they're right.", "quantities": [{"quantity": "the largest rise on the whole way from the reactants to the products, any desorption included, in eV", "methods_and_checks": ["Plane-wave PAW DFT on slabs in the DFT code, with no zero-point terms. A learned potential proposed the structures, r²SCAN+rVV10 converged them, and any other method is a single point on those. This sort of step hasn't been checked against measurements. Where 17 saddles from the same search were set against experiments, mostly for small molecules on silicon and metals, r²SCAN+rVV10's energy from the gas was off by 0.38 eV on average (70% of their mean size), and too low in 16. RPBE has no dispersion term, so can put a state that dispersion binds, as it does a large adsorbed molecule, far too high. The methods' agreement is therefore also counted without it."], "members": [{"member": "bare GaP(110); Ga", "r²SCAN+rVV10": 3.19, "HSE06-D3(BJ)": 3.36, "rev-vdW-DF2": 2.57, "RPBE": 2.54}, {"member": "bare GaSb(110); Ga", "r²SCAN+rVV10": 2.04, "HSE06-D3(BJ)": 2.24, "rev-vdW-DF2": 1.41, "RPBE": 1.36}, {"member": "bare InAs(110); In", "note": "Its own record lists a doubt.", "r²SCAN+rVV10": 2.52, "HSE06-D3(BJ)": 2.78, "rev-vdW-DF2": 1.78, "RPBE": 1.92}, {"member": "bare InP(110); In", "note": "Its own record lists a doubt.", "r²SCAN+rVV10": 2.83, "HSE06-D3(BJ)": 3.12, "rev-vdW-DF2": 2.1, "RPBE": 2.04}], "agreement": {"margin": 0.03, "all methods but RPBE": {"on_each_member's_sign": {"agree": 4, "disagree": 0}, "on_each_pair's_order": {"agree": 6, "disagree": 0}}, "all methods": {"on_each_member's_sign": {"agree": 4, "disagree": 0}, "on_each_pair's_order": {"agree": 6, "disagree": 0}}, "HSE06-D3(BJ) against r²SCAN+rVV10": {"on_each_member's_sign": {"agree": 4, "disagree": 0}, "on_each_pair's_order": {"agree": 6, "disagree": 0}, "mean_difference": 0.23, "mean_absolute_difference_as_percent_of_the_mean_size": 8.7, "mean_absolute_difference_in_changes_between_members_as_percent_of_their_mean_size": 11.2}, "rev-vdW-DF2 against r²SCAN+rVV10": {"on_each_member's_sign": {"agree": 4, "disagree": 0}, "on_each_pair's_order": {"agree": 6, "disagree": 0}, "mean_difference": -0.68, "mean_absolute_difference_as_percent_of_the_mean_size": 25.7, "mean_absolute_difference_in_changes_between_members_as_percent_of_their_mean_size": 12.2}, "RPBE against r²SCAN+rVV10": {"on_each_member's_sign": {"agree": 4, "disagree": 0}, "on_each_pair's_order": {"agree": 6, "disagree": 0}, "mean_difference": -0.68, "mean_absolute_difference_as_percent_of_the_mean_size": 25.7, "mean_absolute_difference_in_changes_between_members_as_percent_of_their_mean_size": 16.0}}}, {"quantity": "the reaction energy, in eV", "methods_and_checks": ["Plane-wave PAW DFT on slabs in the DFT code, with no zero-point terms. A learned potential proposed the structures, r²SCAN+rVV10 converged them, and any other method is a single point on those. This sort of step hasn't been checked against measurements. Where 17 saddles from the same search were set against experiments, mostly for small molecules on silicon and metals, r²SCAN+rVV10's energy from the gas was off by 0.38 eV on average (70% of their mean size), and too low in 16. RPBE has no dispersion term, so can put a state that dispersion binds, as it does a large adsorbed molecule, far too high. The methods' agreement is therefore also counted without it."], "members": [{"member": "bare GaP(110); Ga", "r²SCAN+rVV10": 3.19, "HSE06-D3(BJ)": 3.36, "rev-vdW-DF2": 2.41, "RPBE": 1.81}, {"member": "bare GaSb(110); Ga", "r²SCAN+rVV10": 2.04, "HSE06-D3(BJ)": 2.24, "rev-vdW-DF2": 1.41, "RPBE": 0.89}, {"member": "bare InAs(110); In", "note": "Its own record lists a doubt.", "r²SCAN+rVV10": 2.52, "HSE06-D3(BJ)": 2.78, "rev-vdW-DF2": 1.78, "RPBE": 1.16}, {"member": "bare InP(110); In", "note": "Its own record lists a doubt.", "r²SCAN+rVV10": 2.83, "HSE06-D3(BJ)": 3.12, "rev-vdW-DF2": 2.1, "RPBE": 1.48}], "agreement": {"margin": 0.03, "all methods but RPBE": {"on_each_member's_sign": {"agree": 4, "disagree": 0}, "on_each_pair's_order": {"agree": 6, "disagree": 0}}, "all methods": {"on_each_member's_sign": {"agree": 4, "disagree": 0}, "on_each_pair's_order": {"agree": 6, "disagree": 0}}, "HSE06-D3(BJ) against r²SCAN+rVV10": {"on_each_member's_sign": {"agree": 4, "disagree": 0}, "on_each_pair's_order": {"agree": 6, "disagree": 0}, "mean_difference": 0.23, "mean_absolute_difference_as_percent_of_the_mean_size": 8.7, "mean_absolute_difference_in_changes_between_members_as_percent_of_their_mean_size": 11.2}, "rev-vdW-DF2 against r²SCAN+rVV10": {"on_each_member's_sign": {"agree": 4, "disagree": 0}, "on_each_pair's_order": {"agree": 6, "disagree": 0}, "mean_difference": -0.72, "mean_absolute_difference_as_percent_of_the_mean_size": 27.2, "mean_absolute_difference_in_changes_between_members_as_percent_of_their_mean_size": 12.2}, "RPBE against r²SCAN+rVV10": {"on_each_member's_sign": {"agree": 4, "disagree": 0}, "on_each_pair's_order": {"agree": 6, "disagree": 0}, "mean_difference": -1.31, "mean_absolute_difference_as_percent_of_the_mean_size": 49.5, "mean_absolute_difference_in_changes_between_members_as_percent_of_their_mean_size": 18.6}}}]}